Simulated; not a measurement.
{"formula": "SrSbF5", "space_group": "Pbcm", "property": "electronic permittivity and Born charges", "method": {"name": "HSE06 perturbation theory, with the ions held, on the structure from r²SCAN", "program": "dft", "known_error": "In our tests of HSE06 on 19 crystals without moments, the electronic permittivity was typically 2% from the measured one, and at worst 35% too low."}, "notes": ["The indices and the reflectance, at normal incidence, hold well below the gap and above the vibrations, and the polarisability is by Clausius and Mossotti's relation. A single permittivity is a mean over directions, and the single index and the reflectance follow from the mean electronic permittivity. The principal indices are listed lowest first, and the birefringence is their spread.", "Tensors have x along a and y in the plane of a and b, and a Born tensor is that of the atom at its site's listed position, with a row for each direction of the field. An element's sites are numbered in the structure's order.", "The structure's stability wasn't tested in HSE06.", "The values leave out spin–orbit coupling.", "The remaining notes are on the crystal's structure and ground state.", "The gap of a halide in r²SCAN is typically 25 to 35% too narrow, by our tests."], "caution": "The crystal's structure or ground state is in some doubt; see the notes after the results.", "values": {"electronic_permittivity": 2.43, "refractive_index": 1.56, "principal_refractive_indices": [1.544, 1.549, 1.584], "birefringence": 0.039, "reflectance_below_the_gap": 0.048, "electronic_polarisability_Å3_per_formula_unit": 8.35, "electronic_permittivity_tensor": [[2.4, 0, 0], [0, 2.39, 0], [0, 0, 2.51]], "born_charges_e": [{"site": "Sr", "mean": 2.6, "tensor": [[2.47, 0, 0], [0, 2.49, -0.07], [0, -0.03, 2.85]]}, {"site": "Sb", "mean": 3.59, "tensor": [[3.46, 0.34, 0], [0.44, 3.33, 0], [0, 0, 3.98]]}, {"site": "F1", "mean": -1.08, "tensor": [[-1.22, 0.42, 0], [0.4, -1.15, 0], [0, 0, -0.88]]}, {"site": "F2", "mean": -1.28, "tensor": [[-1.27, 0.12, -0.63], [0.32, -1.09, 0.43], [-0.67, 0.24, -1.48]]}, {"site": "F3", "mean": -1.28, "tensor": [[-1.09, 0.29, -0.32], [0.16, -1.25, 0.65], [-0.21, 0.67, -1.49]]}]}, "structure": {"cell": {"a": 4.403, "b": 8.801, "c": 11.179}, "sites": [["Sr", "4c", 0.013, 0.25, 0], ["Sb", "4d", 0.3922, 0.0541, 0.25], ["F", "4d", 0.0764, 0.2146, 0.25], ["F", "8e", 0.0897, 0.5117, 0.6129], ["F", "8e", 0.4743, 0.703, 0.1119]], "relaxed_in": "r²SCAN", "starting_structure": "a measured one from the Crystallography Open Database"}, "ground_state": {"method": "r²SCAN", "program": "dft", "energy_above_hull_meV_per_atom": 0, "magnetic_order": "none"}, "notes_on_the_results": {"notes": ["The remaining notes are on the crystal's structure and ground state.", "Learned potentials relaxed some other structures of this formula and put them higher, and DFT didn't calculate them, so one may still be lower."]}, "run_times": {"this_property": ["HSE06 single point (28 atoms, 6 k-points): 15 s on 16 vCPUs (AMD EPYC).", "HSE06 DFPT permittivity and Born charges with their ground state (28 atoms, 6 k-points): 6.2 min on 16 vCPUs (AMD EPYC).", "Together these used 1.7 vCPU-hours."]}}